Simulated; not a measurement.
{"formula": "La2YScS4", "space_group": "P2/m", "property": "electric field gradients and quadrupole couplings", "method": {"name": "r²SCAN", "program": "dft", "known_error": "In our tests on 74 crystals, 83 quadrupole couplings of various elements lay typically 10% from the measured ones, and within 25% four times in five, though small ones can be far off."}, "notes": ["The gradients are for atoms at rest. Vzz is the tensor's principal value of largest size. A coupling is the size of eQVzz/h, for the isotope's tabulated quadrupole moment Q (Stone, IAEA, INDC(NDS)-0833, 2021). A site's number counts its element's sites in the structure's order."], "caution": "Some of these results are doubtful; see the notes after them.", "structure": {"cell": {"a": 6.804, "b": 3.929, "c": 7.052, "beta": 108.67}, "sites": [["La", "1a", 0, 0, 0], ["La", "1e", 0.5, 0.5, 0], ["Y", "1f", 0, 0.5, 0.5], ["Sc", "1g", 0.5, 0, 0.5], ["S", "2m", 0.2491, 0, 0.7228], ["S", "2n", 0.2686, 0.5, 0.2819]], "relaxed_in": "r²SCAN", "starting_structure": "a calculated one from the Alexandria database"}, "values": {"sites": {"La1": {"Vzz_1e21_V_per_m2": -4.07, "asymmetry": 0.13, "isotope": "139La", "quadrupole_coupling_size_MHz": 20.3, "highest_NQR_line_MHz": 4.33}, "La2": {"Vzz_1e21_V_per_m2": -5.49, "asymmetry": 0.08, "isotope": "139La", "quadrupole_coupling_size_MHz": 27.3, "highest_NQR_line_MHz": 5.86}, "Y": {"Vzz_1e21_V_per_m2": 0.78, "asymmetry": 0.8}, "Sc": {"Vzz_1e21_V_per_m2": -0.19, "asymmetry": 0.53, "Vzz_axis": "at 17° to its shortest bond (to S)", "isotope": "45Sc", "quadrupole_coupling_size_MHz": 0.993, "highest_NQR_line_MHz": 0.206}, "S1": {"Vzz_1e21_V_per_m2": 1.25, "asymmetry": 0.21, "isotope": "33S", "quadrupole_coupling_size_MHz": 2.1, "highest_NQR_line_MHz": 1.06}, "S2": {"Vzz_1e21_V_per_m2": -1.37, "asymmetry": 0.37, "isotope": "33S", "quadrupole_coupling_size_MHz": 2.3, "highest_NQR_line_MHz": 1.18}}}, "ground_state": {"method": "r²SCAN", "program": "dft", "energy_above_hull_meV_per_atom": 31, "magnetic_order": "none"}, "notes_on_the_results": {"notes": ["At Sc, a coarser mesh of k-points changes the gradient by 11%.", "At La1, La2, Y, S1 and S2, a coarser mesh of k-points may change the gradient by up to a quarter, or by 0.04 × 10²¹ V/m² where it is small."]}, "run_times": {"this_property": ["r²SCAN single point with electric field gradients, 2 runs (8 atoms): 14 s (1,008 k-points) and 26 s (2,112 k-points) on 16 vCPUs (AMD EPYC)."]}}